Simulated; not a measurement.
{"formula": "Ba2FeSbS5", "space_group": "Pnma", "property": "surface energy and band edges", "of": {"face": "(0 1 1)", "termination": "BaS, with SbS2 at 0.59 Å beneath it as cut"}, "method": {"name": "r²SCAN+rVV10 on a slab, with HSE06 for the band edges that are marked so", "program": "dft", "known_error": "Magnets with a gap are untested, and on ten faces of other crystals ionisation energies were on average 0.8 eV too low in r²SCAN and 0.4 eV off in HSE06, and up to 1.7 and 1.1 too low."}, "notes": ["The slab was started in the crystal's magnetic order, and no other was tried at the face.", "The moments are sizes, for each element's outermost atoms, however deep those lie. Each is within a sphere whose radius is about 0.4 of its atom's shortest bond, so a change in that bond at the face changes the value by that alone.", "The slab's atoms weren't shaken in DFT, so any distortion that orders the orbitals at the face may have been missed. In our tests with a U on six faces whose ions have a choice of orbitals, shaking lowered two surface energies, by 12 and 23%.", "The slab is bare and stoichiometric. A learned potential (PET-OMat) chose its cut and starting positions, from which r²SCAN+rVV10 relaxed it, with its middle held. A reconstruction may have been missed.", "The values leave out spin–orbit coupling.", "The remaining notes are on the crystal's structure and ground state.", "Without a U, the gap in r²SCAN+rVV10 of a compound with moments on an open d shell can be several times too narrow.", "r²SCAN+rVV10 can choose the wrong magnetic order, or give one to a crystal that really has none."], "values": {"surface_energy_J_per_m2": 0.39, "ionisation_energy_eV": 4.57, "electron_affinity_eV": 3.24, "ionisation_energy_hse06_eV": 5.02, "electron_affinity_hse06_eV": 2.75, "gap_at_face_eV": 1.33, "tensile_surface_stress_averaged_over_directions_N_per_m": 0.1, "outer_atoms_move_out_from_slab_middle_A": {"S": -0.07, "Ba": -0.18}, "moment_within_spheres_of_topmost_atoms_μB": {"Fe": 3.48}, "their_moment_within_spheres_in_the_crystal_μB": {"Fe": 3.46}}, "structure": {"cell": {"a": 12.097, "b": 8.847, "c": 8.906}, "sites": [["Ba", "8d", 0.1768, 0.0075, 0.12], ["Fe", "4c", 0.4051, 0.25, 0.3282], ["Sb", "4c", 0.4781, 0.25, 0.9792], ["S", "4c", 0.0063, 0.25, 0.9665], ["S", "4c", 0.2256, 0.25, 0.3841], ["S", "4c", 0.2893, 0.25, 0.8815], ["S", "8d", 0.0543, 0.5489, 0.678]], "relaxed_in": "r²SCAN+rVV10", "starting_structure": "a measured one from the Crystallography Open Database", "slab": {"atoms": 216, "thickness_A": 18.8, "surface_cell": {"a": 17.43, "b": 17.43, "gamma": 92.1}}}, "ground_state": {"method": "r²SCAN+rVV10", "program": "dft", "energy_above_hull_meV_per_atom": 0, "magnetic_order": "antiferromagnetic"}, "notes_on_the_results": {"notes": ["The cut breaks 7.9 Ba–S (3.27 to 3.32 Å) bonds per nm², besides 2.6 Sb–S (3.13 Å) contacts, for the two new faces together."]}, "run_times": {"this_property": ["The learned potential PET-OMat, first guess at the structure, which DFT may not use (72 atoms): 13 s on 4 vCPUs (AMD EPYC).", "The learned potential PET-OMat, screening and relaxations of candidate slabs, 5 runs: from 10 s (at most 96 atoms) to 6.9 min (at most 200 atoms, 5 faces) on 16 vCPUs (AMD EPYC), summing to 13 min.", "r²SCAN+rVV10 relaxation in a fixed cell, 4 runs (spin-polarised, cell with vacuum): from 76 s (72 atoms, 2 k-points, 6 steps) to 3.8 min (144 atoms, 2 k-points, 5 steps) on 16 vCPUs (AMD EPYC), summing to 12 min.", "r²SCAN+rVV10 relaxation in a fixed cell, 2 runs (216 atoms, spin-polarised, cell with vacuum, 4 steps): 2.2 min (1 k-point) and 3.7 min (2 k-points) on 32 vCPUs (AMD EPYC).", "r²SCAN+rVV10 single point, 11 runs (spin-polarised): from 38 s (72 atoms, 9 k-points) to 5.5 min (216 atoms, 3 k-points, cell with vacuum) on 16 vCPUs (AMD EPYC), summing to 24 min.", "r²SCAN+rVV10 single point (216 atoms, 4 k-points, spin-polarised, cell with vacuum): 8.0 min on 32 vCPUs (Intel Xeon).", "r²SCAN+rVV10 single point with band energies (216 atoms, 4 k-points, bands at 14 k-points, spin-polarised, cell with vacuum): 25 min on 32 vCPUs (Intel Xeon).", "r²SCAN+rVV10 single point with band energies, 3 runs (spin-polarised): from 26 s (72 atoms, 9 k-points, bands at 1 k-point) to 20 min (216 atoms, 3 k-points, bands at 11 k-points, cell with vacuum) on 16 vCPUs (AMD EPYC), summing to 33 min.", "HSE06 single point with band energies (72 atoms, 2 k-points, bands at 1 k-point, spin-polarised): 37 s on 32 vCPUs (AMD EPYC).", "HSE06 single point, 2 runs (spin-polarised, cell with vacuum): 5.2 min (72 atoms, 2 k-points) and 10 min (144 atoms, 1 k-point) on 16 vCPUs (AMD EPYC).", "HSE06 single point, out of memory (144 atoms, 2 k-points, spin-polarised, cell with vacuum): 19 s on 16 vCPUs (AMD EPYC).", "Together these used 47 vCPU-hours.", "These runs were for 3 cuts of its faces together."]}}